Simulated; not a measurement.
{"material": "Sn(100) on AlN(11−20) (wurtzite structure)", "family": "metal films on covalent crystals", "design": {"metal": "Sn(100)", "substrate": "AlN(11-20)"}, "interface": "Sn(100) on AlN(11−20) (wurtzite structure)", "metal_structure": "β-tin", "model": "A clean film on a clean face, at 0 K. It is strained to a common cell with at least six of its atoms to a layer, and never to a smaller one or a multiple of that, even where the two lattices match, so it usually meets the face at many different sites. The work of adhesion is the work to part them, or twice the metal's surface energy if that is less. The contact angle follows from it by the Young–Dupré equation.", "method": "r²SCAN+rVV10 with PAW at 450 eV, in the DFT code. The learned potential PET-MAD searched for the face's reconstruction and the film's placing, and DFT relaxed the lowest that it found, with the ceramic's lower half held and the film's outer layers rigid. There is no dipole correction. Each material's crystal and surface energy, and an insulator's band edges, were calculated once beforehand, and aren't among this design's timed runs.", "check_against_measurements": {"summary": "This method failed its check. The work of adhesion was compared with published wetting, mostly read at second hand. Nearly all is of liquid drops, whose works were divided by 0.78, the median ratio of the liquids' measured tensions to the calculated surface energies. On 27 pairs, changes were 0.65 J/m² off, where 0.45 was allowed and predicting none gives 0.61, and the values were 0.7 J/m² too high on average, perhaps because the measured faces were oxidised. Changes of metal on one crystal were 0.44 off, against 0.70, and changes of crystal 0.92, against 0.36. The angle was not scored, and the height and the barrier are unchecked. Only six of the listed crystals were compared, and no film of Sb, Bi or a compound.", "properties": {}}, "work_of_adhesion_J_per_m2": 0.98, "work_to_part_J_per_m2": 0.98, "work_to_part_before_sides_relax_J_per_m2": 1.41, "work_to_part_by_PET_MAD_J_per_m2": 0.68, "given_back_as_sides_relax_J_per_m2": {"film": 0.18, "ceramic": 0.26}, "contact_angle_degrees": 50, "metal_surface_energy_J_per_m2": 0.59, "ceramic_surface_energy_mean_of_both_faces_J_per_m2": 2.71, "first_layer_above_highest_ceramic_atom_angstrom": 2.39, "first_layer_to_nearest_ceramic_atom": {"Sn–Al": {"least_angstrom": 2.74, "mean_angstrom": 2.93, "film_atoms": 12, "film_atoms_near_the_least": 10, "near_means_within_angstrom": 0.35}, "Sn–N": {"least_angstrom": 2.3, "mean_angstrom": 2.84, "film_atoms": 12, "film_atoms_near_the_least": 6, "near_means_within_angstrom": 0.35}}, "in_the_top_angstrom_of_a_cell_of_the_bare_face": "2 N and 2 Al", "area_angstrom2": 106.9, "film_principal_strains": [0.0154, -0.0521], "angle_as_laid_between_film_shortest_in_plane_bond_and_face_shortest_repeat_degrees": 13.0, "k_mesh": [3, 3, 1], "electron_barrier_with_HSE06_edges_eV": 2.7, "ceramic_HSE06_gap_on_its_mesh_eV": 5.63, "barrier_range_over_the_middle_atoms_eV": 0.24, "barrier_definition": "The bulk's HSE06 conduction edge, lined up on the electrostatic potential at the slab's middle atoms, less the slab's r²SCAN+rVV10 Fermi level. The range is the span of those atoms' line-ups. That span is between single sites of a thin, relaxed slab, and isn't the mean's error. In 173 test designs the innermost atoms alone moved the mean by at most about 0.25 eV.", "bulk_HSE06_and_r2SCAN_edges_seconds_on_16_CPUs": 20, "structure_relaxed_by_PET_MAD": {"cell_angstrom": [[-10.749, 0.0, 0.0], [5.374, -9.945, 0.0], [0.0, 0.0, 30.237]], "elements": ["Al", "Al", "Al", "Al", "Al", "Al", "Al", "Al", "N", "N", "N", "N", "N", "N", "N", "N", "Al", "Al", "Al", "Al", "N", "N", "N", "N", "Al", "Al", "Al", "Al", "N", "N", "N", "N", "Al", "Al", "Al", "Al", "N", "N", "N", "N", "Al", "Al", "Al", "Al", "N", "N", "N", "N", "Al", "Al", "Al", "Al", "Al", "Al", "Al", "Al", "N", "N", "N", "N", "N", "N", "N", "N", "Al", "Al", "Al", "Al", "Al", "Al", "Al", "Al", "N", "N", "N", "N", "N", "N", "N", "N", "Al", "Al", "Al", "Al", "N", "N", "N", "N", "Al", "Al", "Al", "Al", "N", "N", "N", "N", "Sn", "Sn", "Sn", "Sn", "Sn", "Sn", "Sn", "Sn", "Sn", "Sn", "Sn", "Sn", "Sn", "Sn", "Sn", "Sn", "Sn", "Sn", "Sn", "Sn", "Sn", "Sn", "Sn", "Sn", "Sn", "Sn", "Sn", "Sn", "Sn", "Sn", "Sn", "Sn", "Sn", "Sn", "Sn", "Sn", "Sn", "Sn", "Sn", "Sn", "Sn", "Sn", "Sn", "Sn", "Sn", "Sn", "Sn", "Sn"], "positions_angstrom": [[-0.736, -5.057, 5.665], [-6.111, -5.057, 5.665], [-0.736, -0.084, 5.665], [-6.111, -0.084, 5.665], [-4.64, -2.571, 5.665], [0.734, -2.571, 5.665], [0.734, -7.544, 5.665], [-4.64, -7.544, 5.665], [-0.895, -1.849, 5.5], [-6.269, -1.849, 5.5], [-6.269, -6.821, 5.5], [-0.895, -6.821, 5.5], [-4.481, -4.335, 5.5], [0.893, -4.335, 5.5], [0.893, -9.308, 5.5], [-4.481, -9.308, 5.5], [-3.575, -4.956, 6.987], [1.8, -4.956, 6.987], [1.8, -9.928, 6.987], [-3.575, -9.928, 6.987], [-3.582, -1.881, 7.018], [-8.956, -1.881, 7.018], [1.793, -6.853, 7.018], [-3.582, -6.853, 7.018], [-1.8, -2.469, 6.987], [-7.175, -2.469, 6.987], [3.574, -7.442, 6.987], [-1.8, -7.442, 6.987], [-1.794, -4.367, 7.019], [-7.168, -4.367, 7.019], [3.581, -9.339, 7.019], [-1.794, -9.339, 7.019], [-0.896, -4.969, 8.59], [-6.27, -4.969, 8.59], [4.479, -9.942, 8.59], [-0.896, -9.942, 8.59], [-0.896, -1.894, 8.59], [-6.27, -1.894, 8.59], [-6.27, -6.867, 8.59], [-0.896, -6.867, 8.59], [-4.479, -2.483, 8.59], [0.896, -2.483, 8.59], [0.896, -7.456, 8.59], [-4.479, -7.456, 8.59], [-4.479, -4.38, 8.59], [0.896, -4.38, 8.59], [0.896, -9.353, 8.59], [-4.479, -9.353, 8.59], [-3.576, -4.967, 10.124], [1.798, -4.967, 10.125], [1.796, -9.948, 10.13], [-3.579, -9.948, 10.129], [-1.79, -2.472, 10.14], [-7.165, -2.472, 10.14], [3.579, -7.467, 10.116], [-1.795, -7.467, 10.116], [-3.584, -1.893, 10.13], [-8.958, -1.892, 10.132], [1.791, -6.87, 10.154], [-3.583, -6.87, 10.152], [-1.79, -4.372, 10.14], [-7.165, -4.373, 10.141], [3.593, -9.362, 10.168], [-1.782, -9.363, 10.168], [-0.881, -4.967, 11.671], [-6.258, -4.968, 11.674], [4.503, -9.955, 11.733], [-0.871, -9.956, 11.732], [-4.468, -2.48, 11.703], [0.909, -2.475, 11.707], [0.88, -7.46, 11.701], [-4.495, -7.459, 11.698], [-0.877, -1.901, 11.73], [-6.253, -1.902, 11.731], [-6.264, -6.852, 11.675], [-0.888, -6.852, 11.673], [-4.484, -4.377, 11.691], [0.893, -4.373, 11.694], [0.902, -9.342, 11.723], [-4.473, -9.34, 11.723], [-3.563, -4.962, 13.176], [1.812, -4.962, 13.178], [-3.48, -0.088, 13.13], [-8.849, -0.078, 13.129], [-3.52, -1.882, 13.151], [-8.893, -1.873, 13.157], [1.769, -6.823, 13.231], [-3.605, -6.825, 13.228], [-1.839, -2.557, 13.204], [-7.213, -2.556, 13.208], [3.505, -7.436, 13.11], [-1.865, -7.434, 13.111], [-1.793, -4.424, 13.203], [-7.167, -4.423, 13.212], [3.576, -9.271, 13.235], [-1.791, -9.269, 13.236], [-9.415, -4.049, 15.872], [-6.638, -5.371, 15.233], [-4.05, -7.355, 15.39], [-6.628, -12.158, 15.904], [-1.312, -9.054, 15.476], [-9.395, -10.784, 15.89], [-9.416, -7.329, 15.406], [-6.725, -9.056, 15.475], [-4.026, -10.768, 15.875], [-12.027, -5.363, 15.218], [-1.286, -12.166, 15.921], [1.33, -13.959, 15.858], [-11.947, -5.807, 18.837], [-9.239, -7.421, 18.85], [-6.582, -9.12, 18.878], [-3.87, -4.19, 18.752], [-3.872, -10.75, 18.845], [-1.183, -12.433, 18.806], [-4.166, -13.884, 18.78], [-6.83, -5.575, 18.823], [-4.182, -7.242, 18.851], [-6.867, -12.206, 18.784], [-1.492, -8.868, 18.858], [-9.562, -10.47, 18.833], [-9.056, -4.229, 21.804], [-6.368, -5.886, 21.804], [-3.681, -7.544, 21.804], [-6.368, -12.516, 21.804], [-0.994, -9.201, 21.804], [-9.056, -10.859, 21.804], [-9.728, -7.13, 21.804], [-7.04, -8.787, 21.804], [-4.353, -10.445, 21.804], [-12.415, -5.472, 21.804], [-1.666, -12.102, 21.804], [1.021, -13.76, 21.804], [-11.743, -5.886, 24.737], [-9.056, -7.544, 24.737], [-6.368, -9.201, 24.737], [-3.681, -4.229, 24.737], [-3.681, -10.859, 24.737], [-0.994, -12.516, 24.737], [-4.353, -13.76, 24.737], [-7.04, -5.472, 24.737], [-4.353, -7.13, 24.737], [-7.04, -12.102, 24.737], [-1.666, -8.787, 24.737], [-9.728, -10.445, 24.737]]}, "structure_relaxed_by_DFT": {"cell_angstrom": [[-10.749, 0.0, 0.0], [5.374, -9.945, 0.0], [0.0, 0.0, 30.237]], "elements": ["Al", "Al", "Al", "Al", "Al", "Al", "Al", "Al", "N", "N", "N", "N", "N", "N", "N", "N", "Al", "Al", "Al", "Al", "N", "N", "N", "N", "Al", "Al", "Al", "Al", "N", "N", "N", "N", "Al", "Al", "Al", "Al", "N", "N", "N", "N", "Al", "Al", "Al", "Al", "N", "N", "N", "N", "Al", "Al", "Al", "Al", "Al", "Al", "Al", "Al", "N", "N", "N", "N", "N", "N", "N", "N", "Al", "Al", "Al", "Al", "Al", "Al", "Al", "Al", "N", "N", "N", "N", "N", "N", "N", "N", "Al", "Al", "Al", "Al", "N", "N", "N", "N", "Al", "Al", "Al", "Al", "N", "N", "N", "N", "Sn", "Sn", "Sn", "Sn", "Sn", "Sn", "Sn", "Sn", "Sn", "Sn", "Sn", "Sn", "Sn", "Sn", "Sn", "Sn", "Sn", "Sn", "Sn", "Sn", "Sn", "Sn", "Sn", "Sn", "Sn", "Sn", "Sn", "Sn", "Sn", "Sn", "Sn", "Sn", "Sn", "Sn", "Sn", "Sn", "Sn", "Sn", "Sn", "Sn", "Sn", "Sn", "Sn", "Sn", "Sn", "Sn", "Sn", "Sn"], "positions_angstrom": [[-0.736, -5.057, 5.665], [-6.111, -5.057, 5.665], [-0.736, -0.084, 5.665], [-6.111, -0.084, 5.665], [-4.64, -2.571, 5.665], [0.734, -2.571, 5.665], [0.734, -7.544, 5.665], [-4.64, -7.544, 5.665], [-0.895, -1.849, 5.5], [-6.269, -1.849, 5.5], [-6.269, -6.821, 5.5], [-0.895, -6.821, 5.5], [-4.481, -4.335, 5.5], [0.893, -4.335, 5.5], [0.893, -9.308, 5.5], [-4.481, -9.308, 5.5], [-3.575, -4.956, 6.987], [1.8, -4.956, 6.987], [1.8, -9.928, 6.987], [-3.575, -9.928, 6.987], [-3.582, -1.881, 7.018], [-8.956, -1.881, 7.018], [1.793, -6.853, 7.018], [-3.582, -6.853, 7.018], [-1.8, -2.469, 6.987], [-7.175, -2.469, 6.987], [3.574, -7.442, 6.987], [-1.8, -7.442, 6.987], [-1.794, -4.367, 7.019], [-7.168, -4.367, 7.019], [3.581, -9.339, 7.019], [-1.794, -9.339, 7.019], [-0.896, -4.969, 8.59], [-6.27, -4.969, 8.59], [4.479, -9.942, 8.59], [-0.896, -9.942, 8.59], [-0.896, -1.894, 8.59], [-6.27, -1.894, 8.59], [-6.27, -6.867, 8.59], [-0.896, -6.867, 8.59], [-4.479, -2.483, 8.59], [0.896, -2.483, 8.59], [0.896, -7.456, 8.59], [-4.479, -7.456, 8.59], [-4.479, -4.38, 8.59], [0.896, -4.38, 8.59], [0.896, -9.353, 8.59], [-4.479, -9.353, 8.59], [-3.576, -4.972, 10.127], [1.798, -4.971, 10.126], [1.794, -9.947, 10.137], [-3.581, -9.948, 10.138], [-1.79, -2.471, 10.141], [-7.164, -2.471, 10.141], [3.578, -7.47, 10.122], [-1.797, -7.47, 10.122], [-3.581, -1.891, 10.113], [-8.955, -1.891, 10.112], [1.79, -6.873, 10.146], [-3.585, -6.874, 10.146], [-1.792, -4.374, 10.129], [-7.166, -4.374, 10.13], [3.593, -9.364, 10.16], [-1.782, -9.364, 10.161], [-0.884, -4.973, 11.671], [-6.258, -4.973, 11.671], [4.5, -9.948, 11.744], [-0.874, -9.948, 11.744], [-4.465, -2.483, 11.686], [0.908, -2.482, 11.685], [0.876, -7.456, 11.709], [-4.498, -7.458, 11.709], [-0.87, -1.894, 11.706], [-6.243, -1.894, 11.706], [-6.27, -6.857, 11.668], [-0.896, -6.858, 11.668], [-4.486, -4.378, 11.673], [0.888, -4.377, 11.671], [0.903, -9.34, 11.72], [-4.47, -9.342, 11.722], [-3.561, -4.945, 13.181], [1.81, -4.94, 13.18], [-3.479, -0.092, 13.147], [-8.851, -0.095, 13.15], [-3.496, -1.888, 13.102], [-8.868, -1.891, 13.098], [1.754, -6.808, 13.23], [-3.62, -6.812, 13.228], [-1.82, -2.566, 13.19], [-7.192, -2.567, 13.188], [3.502, -7.412, 13.135], [-1.871, -7.412, 13.136], [-1.787, -4.428, 13.188], [-7.161, -4.428, 13.19], [3.577, -9.254, 13.24], [-1.793, -9.256, 13.245], [-9.406, -3.976, 15.809], [-6.653, -5.4, 15.294], [-4.046, -7.339, 15.44], [-6.598, -12.137, 15.841], [-1.306, -9.043, 15.523], [-9.384, -10.739, 15.873], [-9.452, -7.322, 15.428], [-6.744, -9.025, 15.539], [-4.044, -10.658, 15.879], [-12.051, -5.39, 15.311], [-1.302, -12.13, 15.859], [1.307, -13.913, 15.799], [-11.966, -5.769, 18.648], [-9.253, -7.351, 18.744], [-6.598, -9.047, 18.773], [-3.873, -4.097, 18.709], [-3.869, -10.675, 18.786], [-1.19, -12.396, 18.742], [-4.176, -13.811, 18.728], [-6.831, -5.558, 18.662], [-4.173, -7.167, 18.723], [-6.869, -12.145, 18.729], [-1.492, -8.799, 18.775], [-9.571, -10.413, 18.768], [-9.062, -4.209, 21.747], [-6.374, -5.866, 21.747], [-3.687, -7.524, 21.747], [-6.374, -12.497, 21.747], [-1.0, -9.182, 21.747], [-9.062, -10.839, 21.747], [-9.734, -7.11, 21.747], [-7.046, -8.767, 21.747], [-4.359, -10.425, 21.747], [-12.421, -5.452, 21.747], [-1.672, -12.082, 21.747], [1.015, -13.74, 21.747], [-11.749, -5.866, 24.68], [-9.062, -7.524, 24.68], [-6.374, -9.182, 24.68], [-3.687, -4.209, 24.68], [-3.687, -10.839, 24.68], [-1.0, -12.497, 24.68], [-4.359, -13.74, 24.68], [-7.046, -5.452, 24.68], [-4.359, -7.11, 24.68], [-7.046, -12.082, 24.68], [-1.672, -8.767, 24.68], [-9.734, -10.425, 24.68]]}, "run_times": ["search of a film's placings with PET-MAD (144 atoms): 113 s on 16 vCPUs (Intel Xeon).", "r²SCAN+rVV10 relaxation of a slab, 5 runs (48 to 144 atoms): 66 to 643 s each on 16 vCPUs (AMD EPYC, Intel Xeon).", "r²SCAN+rVV10 levels of a slab (144 atoms): 231 s on 16 vCPUs (Intel Xeon)."]}